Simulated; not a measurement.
{"step": "Al(C2H5)2* + TiCpCl3* → Al(C2H5)2Cl* + TiCpCl2*", "abbreviations": {"Cp": "cyclopentadienyl, C5H5"}, "face": "γ-TiAl(110)", "about": "Part of a network of reactions for the thermal atomic layer deposition of TiAl on itself. The slab was cut from the crystal at rev-vdW-DF2's lattice (a = 2.808, c = 4.064 Å), and is 8.4 Å thick, with its lowest 57% of atoms held and Al outermost. Its indices are those of the usual four-atom cell, whose a is √2 times that one. In rev-vdW-DF2 it had the lowest surface energy, by only 1 to 3%, of 8 endings of 5 low-index faces that aren't polar, each in its smallest cell, at chemical potentials midway between those of the film's equilibria with its two neighbouring solids. In rev-vdW-DF2's tests of this slab with Cl, CO and an adatom, a finer k-mesh than the energies' moved an energy of adsorption by up to 0.02 eV (1.3%), a wider cell (where the site was the same) by 0.02 eV (1.4%), and more held layers by 0.09 eV (6.0%), where the percentages are of those energies' mean size. The film is taken to be this form of the crystal, though it may grow in another, or be amorphous. The clean slab has no moment in rev-vdW-DF2, but r²SCAN+rVV10 has a magnetic state that is 5 meV an atom lower, which isn't used.", "method": "Plane-wave PAW DFT in our DFT code. rev-vdW-DF2 made the structures and vibrations, from starts that learned potentials proposed, and r²SCAN+rVV10, optB88-vdW and RPBE are single points on those structures. optB88-vdW is close kin to rev-vdW-DF2, so their agreement shows little, and RPBE has no dispersion, so it binds large fragments too weakly. A star marks what is adsorbed. Each fragment is alone in its cell on a clean face, where a film that grows is crowded and rough. Energies are electronic, with no zero-point energy unless they say so. The slab is Al64Ti48, with its lowest 64 atoms held, in a cell of 1.83 nm² by 27.5 Å, with a dipole correction. Its k-mesh is 2×2 shifted for structures and 2×2 shifted for energies, which are extrapolated from a Gaussian smearing of 0.2 eV. Each energy had a search for lower electronic states. rev-vdW-DF2's also tested for a magnet, and the other methods have spin only where it found one. Wavenumbers are with the slab held still, so by the reduced mass the stretch of a bond to one of its atoms is too low, by up to about half where that atom is much the lighter. Reactants and products are each at their lowest found, and apart, from runs that aren't among those timed here. For a metal complex that any cycle doses, a whole silane, H2, O2, O3 and N2O, that is only among the forms in which it lands from the gas. Atoms count as bonded within 1.22 times the sum of their covalent radii plus 0.1 Å, and hollows of different stacking aren't told apart.", "search": "The learned potential PET-MAD began 18 scans and 40 guesses with the bonds half made, and refined the lowest, which it also tried at 24 other places. Another learned potential climbed from 32 copies of the lowest tops. DFT tried 1 of the lowest paths, and a lower one may exist. Moves between sites and conformers are taken to be faster than the step. One calculator jumped between all these structures, which is the likely cause of any warning on its trajectory's energy.", "known_errors": ["Against 15 barriers of small molecules on Ru, Rh, Ir and NiAl, derived from measurements (three are those of functionals that match molecular beams, one of them RPBE), the mean absolute error was 0.41 eV (46% of the mean size) in rev-vdW-DF2, 0.50 (55%) in r²SCAN+rVV10, 0.35 (39%) in optB88-vdW and 0.16 (18%) in RPBE. On average rev-vdW-DF2 put the 7 from the gas 0.56 eV (77%) too low, the 5 splittings on the surface 0.29 eV (31%) too low and the 3 recombinations 0.28 eV (22%) too high. In rev-vdW-DF2, 29 differences between them of over 0.2 eV (0.87 on average) were 58% off, and 86% had the right sign. So rev-vdW-DF2 missed our pass mark (0.2 eV and 25%, with differences under 50% off and 85% right in sign). RPBE met it. Trends between faces are barely tested. No measured case had a halogen, a precursor or a large ligand, or was on Mo or a silicide.", "In all 26 whole reactions that were checked against tabulated enthalpies (of metal halides, carbonyls and RuO₄), all four methods put the way from the gaseous precursor to the film too far uphill, by a mean 1.6 to 1.9 eV a molecule (47% to 57% of the mean size). Their spread doesn't show this error, and how it's shared among the steps is unknown.", "A random 162 steps were searched again on PET-MAD alone, about three times as hard and from another seed. In rev-vdW-DF2 its top was over 0.1 eV lower (about 14% of a typical barrier) in 24, and that much higher in 11. Only 10 of the lower ones were converged saddles that lead to the products, and those were at most 0.5 eV lower.", "As a test of the program alone, VASP made r²SCAN+rVV10 single points on the same structures for 1099 steps of smaller fragments without spin. Its barriers differed from our DFT code's by a mean 0.004 eV (0.6% of their mean size), and by at most 0.03."], "outcome": "On the lowest proposed path DFT couldn't converge this step's saddle, so the barrier is only an estimate, which may be too high or too low. The top is no stationary point: DFT relaxed it with its reacting coordinates held where PET-MAD's path was highest, and with springs on any other bond within the adsorbate that was about to part. ", "in_rev-vdW-DF2": {"apart": {"TiCpCl3*": "Cl to 1 Al (×2)", "Al(C2H5)2Cl*": "Al to 4 Al and 1 Ti; C to 1 Al; Cl to 1 Al", "TiCpCl2*": "Ti to 4 Al and 1 Ti; Cl to 1 Al (×2)"}, "at_the_top": {"bonds_to_the_slab_Å": {"Al1–Al(s)": [2.68, 2.89, 3.1], "Al1–Ti(s)": [2.84], "Cl27–Al(s)": [2.32], "Cl29–Al(s)": [2.35]}, "own_bonds_Å": {"Al1–C2": 2.01, "C2–C5": 1.52, "Al1–C9": 2.08, "C9–C12": 1.54, "Ti16–C17": 2.35, "Ti16–C19": 2.39, "C17–C19": 1.42, "Ti16–C21": 2.38, "C19–C21": 1.42, "Ti16–C23": 2.35, "C21–C23": 1.42, "Ti16–C25": 2.33, "C17–C25": 1.42, "C23–C25": 1.42, "Ti16–Cl27": 2.47, "Ti16–Cl28": 2.28, "Ti16–Cl29": 2.52}, "bader_charge_e": -1.09, "bader_charges_e": {"Al1": 1.34, "C2": -0.62, "C5": 0.01, "C9": -0.67, "C12": 0.04, "Ti16": 1.64, "C17": -0.15, "C19": -0.17, "C21": -0.12, "C23": -0.12, "C25": -0.14, "Cl27": -0.8, "Cl28": -0.59, "Cl29": -0.81}, "work_function_eV": {"clean": 4.27, "with_it": 4.24}, "d_band_centre_of_the_bonded_atoms_when_clean_eV": 1.13, "moment_of_the_cell_μB": 0.67, "largest_move_of_a_slab_atom_Å": 0.17, "wavenumbers_cm-1": "23 36 39 41 54 60 64 70 86 107 112 119 122 129 132 137 141 157 181 189 218 227 236 238 244 263 270 302 308 344 384 449 508 558 566 585 590 787 803 818 825 828 883 894 897 906 919 949 970 1008 1009 1016 1053 1062 1125 1143 1159 1219 1246 1250 1340 1350 1354 1357 1363 1387 1421 1423 1428 1445 1452 1453 2797 2821 2884 2901 2926 2930 2959 2967 2991 3016 3101 3122 3146 3154 3164"}}, "notes": ["Al(C2H5)2* has no energy, as it relaxed to Al(C2H5)* + C2H5*.", "TiCpCl3* is taken as it lands from the gas, with no full bond from its Ti to the slab. A form with one may be much lower, and may be the one in which it lands on another face.", "Whatever has over nine atoms other than H is in a wider cell than the rest. Each energy is taken against its own cell's clean slab."], "doubts": ["Some of these results are doubtful; see the notes after them."], "notes_on_the_results": {"doubts": ["TiCpCl3* has a moment, but r²SCAN+rVV10 would make the whole slab a magnet. So that method ran without spin, and its energy includes rev-vdW-DF2's change with spin, of -0.10 eV.", "TiCpCl3* has a moment in RPBE that differs from rev-vdW-DF2's by over 2 μB, so that energy may include the slab's own magnetism.", "TiCpCl2* has a moment, but r²SCAN+rVV10 would make the whole slab a magnet. So that method ran without spin, and its energy includes rev-vdW-DF2's change with spin, of -0.02 eV.", "TiCpCl2* has a moment in RPBE that differs from rev-vdW-DF2's by over 2 μB, so that energy may include the slab's own magnetism.", "The top has a moment, but r²SCAN+rVV10 would make the whole slab a magnet. So that method ran without spin, and its energy includes rev-vdW-DF2's change with spin, of -0.07 eV.", "The top has a moment in RPBE that differs from rev-vdW-DF2's by over 2 μB, so that energy may include the slab's own magnetism.", "The top had the program's warning on its electronic state: unconfirmed state."]}, "run_times": ["a search for a fragment's poses with the learned potential PET-MAD (127 atoms): 1,967 s on 16 vCPUs (Intel Xeon).", "a search for a step's saddles with the learned potential PET-MAD (141 atoms): 6,203 s on 16 vCPUs (Intel Xeon).", "rev-vdW-DF2 search for a saddle and its ends in our DFT code, with the learned potential PET-MAD choosing the steps (141 atoms): 25,064 s on 16 vCPUs (Intel Xeon).", "rev-vdW-DF2 relaxation of a slab in our DFT code (112 atoms): 58 s on 16 vCPUs (AMD EPYC).", "rev-vdW-DF2 single point on a slab in our DFT code, with a search for lower electronic states, 4 runs (112 to 141 atoms): 32 to 491 s each on 16 vCPUs (AMD EPYC, Intel Xeon).", "r²SCAN+rVV10 single point on a slab in our DFT code, with a search for lower electronic states, 2 runs (112 to 141 atoms): 96 to 183 s each on 16 vCPUs (AMD EPYC).", "optB88-vdW single point on a slab in our DFT code, with a search for lower electronic states, 2 runs (112 to 141 atoms): 53 to 753 s each on 16 vCPUs (AMD EPYC).", "RPBE single point on a slab in our DFT code, with a search for lower electronic states, 2 runs (112 to 141 atoms): 35 to 1,164 s each on 16 vCPUs (AMD EPYC).", "searches for saddles and their ends with a learned potential, and not DFT (141 atoms): 15 s on one shared H100.", "rev-vdW-DF2 force constants of an adsorbate by finite differences in our DFT code, 5 runs (141 atoms): 1,429 to 4,522 s each on 16 vCPUs (AMD EPYC, Intel Xeon)."]}